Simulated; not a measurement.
{"step": "Al(CH3)3* → Al(CH3)2* + CH3*", "covered_by": "CH3CH(CH3)O*, 5 in the cell, or 3.7 a nm²", "face": "γ-TiAl(110)", "about": "Part of a network of reactions for the thermal atomic layer deposition of TiAl on itself. The slab was cut from the crystal at rev-vdW-DF2's lattice (a = 2.808, c = 4.064 Å), and is 8.4 Å thick, with its lowest 57% of atoms held and Al outermost. Its indices are those of the usual four-atom cell, whose a is √2 times that one. In rev-vdW-DF2 it had the lowest surface energy, by only 1 to 3%, of 8 endings of 5 low-index faces that aren't polar, each in its smallest cell, at chemical potentials midway between those of the film's equilibria with its two neighbouring solids. In rev-vdW-DF2's tests of this slab with Cl, CO and an adatom, a finer k-mesh than the energies' moved an energy of adsorption by up to 0.02 eV (1.3%), a wider cell (where the site was the same) by 0.02 eV (1.4%), and more held layers by 0.09 eV (6.0%), where the percentages are of those energies' mean size. The film is taken to be this form of the crystal, though it may grow in another, or be amorphous. The clean slab has no moment in rev-vdW-DF2, but r²SCAN+rVV10 has a magnetic state that is 5 meV an atom lower, which isn't used.", "method": "Plane-wave PAW DFT in our DFT code. rev-vdW-DF2 made the structures and vibrations, from starts that learned potentials proposed, and r²SCAN+rVV10, optB88-vdW and RPBE are single points on those structures. optB88-vdW is close kin to rev-vdW-DF2, so their agreement shows little. RPBE has no dispersion, so it binds large fragments too weakly, to the slab and to each other. A star marks what is adsorbed. Energies are electronic, with no zero-point energy unless they say so. PET-MAD ran with D3 dispersion. The slab is Al48Ti36, with its lowest 48 atoms held, in a cell of 1.37 nm² by 27.5 Å, with a dipole correction. Its k-mesh is 2×2 shifted for structures and 3×3 for energies, which are extrapolated from a Gaussian smearing of 0.2 eV. Each energy had a search for lower electronic states. rev-vdW-DF2's also tested for a magnet, and the other methods have spin only where it found one. In a bond or a structure the slab's atoms are marked (s) and the layer's (l), and z is from the slab's highest atom under the layer alone. Atoms count as bonded within 1.22 times the sum of their covalent radii plus 0.1 Å, and hollows of different stacking aren't told apart. Wavenumbers are with the slab held still, so by the reduced mass the stretch of a bond to one of its atoms is too low, by up to about half where that atom is much the lighter. The layer is held still too, so the stretch of a heavy atom's bond to one of its light atoms can be several times too low. The layer's copies are spectators, and whatever the equation names is added to them. Every structure has that same count, which stay whole on the slab but are arranged anew, and its energy is taken against the layer alone, as its own search arranged it, which needn't be the lowest way. What is added can squeeze the spectators into the rest of a small cell, which can cost more than on a wide face at this coverage. Only a metal atom that is added, bare or in a complex, may bond to spectators, and not if one of its ligands is their like. Any other bond to one counts as another species, and so as another step. Whether such a layer would form, or last at a process's temperature, isn't tested here. Each reactant and product is at its lowest found, in a cell of its own with the whole layer. But Al(CH3)3* was sought by landing the free molecule, so a lower form may lie behind a barrier. A path may pass through such a form, and the values still count from the given one.", "the_layer_alone_in_rev-vdW-DF2": {"copies_by_their_bonds": {"O to 2 Al": 5}}, "search": "The learned potential PET-MAD began 18 scans and 40 guesses with the bonds half made, tried tops in 64 further arrangements of the spectators, and refined the lowest. DFT tried 2 of its lowest paths, and a lower one may exist. Moves between sites, of the spectators too, are taken to be faster than the step.", "known_errors": ["Against 15 barriers of small molecules on Ru, Rh, Ir and NiAl, derived from measurements (three are those of functionals that match molecular beams, one of them RPBE), the mean absolute error was 0.41 eV (46% of the mean size) in rev-vdW-DF2, 0.50 (55%) in r²SCAN+rVV10, 0.35 (39%) in optB88-vdW and 0.16 (18%) in RPBE. On average rev-vdW-DF2 put the 7 from the gas 0.56 eV (77%) too low, the 5 splittings on the surface 0.29 eV (31%) too low and the 3 recombinations 0.28 eV (22%) too high. In rev-vdW-DF2, 29 differences between them of over 0.2 eV (0.87 on average) were 58% off, and 86% had the right sign. So rev-vdW-DF2 missed our pass mark (0.2 eV and 25%, with differences under 50% off and 85% right in sign). RPBE met it. Trends between faces are barely tested. No measured case had a halogen, a precursor or a large ligand, or was on Mo or a silicide.", "In all 26 whole reactions that were checked against tabulated enthalpies (of metal halides, carbonyls and RuO₄), all four methods put the way from the gaseous precursor to the film too far uphill, by a mean 1.6 to 1.9 eV a molecule (47% to 57% of the mean size). Their spread doesn't show this error, and how it's shared among the steps is unknown.", "That check is of clean faces. Among spectators only two values were checked, water's binding among O on Ru and CO's barrier to burning among O on Rh (with 0.44 of a layer, against the measured 0.5), and the mean absolute error was 0.18 eV (20% of the mean size) in rev-vdW-DF2, 0.33 (37%) in r²SCAN+rVV10, 0.18 (21%) in optB88-vdW and 0.27 (30%) in RPBE. These are too few for a pass.", "A lower arrangement may exist. A fragment that is no step's reactant has seldom had such a start.", "Of 161 random states and tops on covered faces, a search twice as long from another seed found one lower by over 0.1 eV for 29 (18%), by 1.12 eV at most, and only a higher one for 25. It found one for 1 of the 2 that had none.", "In 14 random cases with no spin in the narrower cells, VASP's r²SCAN+rVV10 gave the saddles' heights over their two ends within 0.008 eV of this program's on average (1.0% of their mean size), and 0.04 eV at worst."], "outcome": "On the lowest proposed path DFT found no saddle, and its start relaxed straight to the products. The top is no stationary point: DFT relaxed it with its reacting coordinates held where PET-MAD's path was highest, and with springs on any other bond within the adsorbate that was about to part.", "top_above_the_reactants_eV": {"covered": {"r²SCAN+rVV10": 0.36, "optB88-vdW": 0.56, "RPBE": 1.77}, "clean": {"rev-vdW-DF2": 0.03, "r²SCAN+rVV10": 0.03, "optB88-vdW": 0.02, "RPBE": 0.02}}, "top_above_the_free_molecule_eV": {"covered": {"r²SCAN+rVV10": -0.05, "optB88-vdW": 0.04, "RPBE": 1.95, "signs": "differ"}, "clean": {"rev-vdW-DF2": -0.95, "r²SCAN+rVV10": -1.17, "optB88-vdW": -0.92, "RPBE": -0.12}}, "top_above_the_products_eV": {"covered": {"r²SCAN+rVV10": 1.46, "optB88-vdW": 1.49, "RPBE": 1.48}}, "reaction_energy_eV": {"covered": {"rev-vdW-DF2": -0.93, "r²SCAN+rVV10": -1.1, "optB88-vdW": -0.93, "RPBE": 0.29, "range": "1.39 eV, 171% of their mean size (0.17 eV without RPBE)", "signs": "differ, but only by RPBE's"}}, "entrance": {"about": "A rough estimate of what it costs to get through the layer. PET-MAD pressed the molecule through the layer onto the slab and lifted it off in several ways, and DFT relaxed only the highest point of the lowest one or two, with the height of its centre held and springs that keep its bonds from stretching far, which can raise it. A point whose layer then moved by over 0.8 Å is passed over, so the easiest way in may be lower. It lay 2.5 Å from the slab. That is no saddle, it includes any rearranging of the layer, and the factor has no entropy. The layer moved by up to 0.5 Å in that relaxation, so a point further in may lie higher.", "above_the_free_molecule_eV": {"rev-vdW-DF2": 0.13, "r²SCAN+rVV10": -0.02, "optB88-vdW": -0.04, "RPBE": 2.13, "range": "2.17 eV, 374% of their mean size (0.17 eV without RPBE)", "signs": "differ"}, "°C": [200, 300, 400], "log10_Boltzmann_factor": {"rev-vdW-DF2": [-1.4, -1.1, -1.0], "r²SCAN+rVV10": [0.0, 0.0, 0.0], "optB88-vdW": [0.0, 0.0, 0.0], "RPBE": [-22.7, -18.7, -16.0], "range": [22.7, 18.7, 16.0], "range_without_RPBE": [1.4, 1.1, 1.0]}}, "rates": {"about": "By transition-state theory, at kT/h over the highest in free energy of the top and the two sides, with no tunnelling, diffusion or count of equivalent paths. Where two fragments meet, a constant is per site, and is to be multiplied by both coverages. The adsorbate's atoms vibrate harmonically on a rigid slab, with imaginary modes and those under 50 cm⁻¹ raised to that, which understates the entropy of what is loosely bound. They leave out the layer's own vibrations and the entropy of its arrangements.", "°C": [200, 300, 400], "forward": {"rev-vdW-DF2_zero_point_change_to_the_top_eV": 0.03, "rev-vdW-DF2_prefactor_over_the_top_at_300_°C_per_s": "8.7e+09", "log10_rate_constant_per_s": {"rev-vdW-DF2": [4.0, 5.0, 5.7], "r²SCAN+rVV10": [5.9, 6.5, 7.0], "optB88-vdW": [3.8, 4.8, 5.5], "RPBE": [-9.1, -5.9, -3.6], "range": [15.0, 12.4, 10.6], "range_without_RPBE": [2.1, 1.7, 1.5]}}, "backward": {"rev-vdW-DF2_zero_point_change_to_the_top_eV": 0.02, "rev-vdW-DF2_prefactor_over_the_top_at_300_°C_per_s": "2.0e+12", "log10_rate_constant_per_s": {"rev-vdW-DF2": [-3.5, -0.7, 1.2], "r²SCAN+rVV10": [-3.4, -0.7, 1.2], "optB88-vdW": [-3.7, -0.9, 1.0], "RPBE": [-3.7, -0.9, 1.1], "range": [0.3, 0.2, 0.2], "range_without_RPBE": [0.3, 0.2, 0.2]}}, "from_the_gas": {"about": "Of an ideal gas that is trapped at every collision, and then either leaves or takes this step, on 15 sites a nm². It assumes a free way to where the path begins, which may be a ready hole in the layer, so the real chance may be orders of magnitude lower, as by the entrance's factor.", "collisions_per_site_and_s_at_10_Pa": [9500.0, 8600.0, 8000.0], "log10_chance_per_collision_if_the_way_in_is_free": {"rev-vdW-DF2": [-9.2, -8.7, -8.3], "r²SCAN+rVV10": [-6.9, -6.8, -6.7], "optB88-vdW": [-7.9, -7.6, -7.4], "RPBE": [-28.2, -24.4, -21.7], "range": [21.3, 17.6, 15.0], "range_without_RPBE": [2.3, 1.9, 1.6]}}}, "in_rev-vdW-DF2": {"apart": {"Al(CH3)3*": "it lies clear of the slab", "Al(CH3)2*": "Al to 2 Al and 1 Ti; Al to a spectator's O", "CH3*": "C to 1 Al"}, "along_the_path": {"top": {"eV_against_the_top_on_the_structures_mesh": 0.0, "parting_Al1–C6_Å": 2.55, "bonded": "Al to 3 Al and 1 Ti; C to 1 Al"}, "after": {"eV_against_the_top_on_the_structures_mesh": -0.02, "parting_Al1–C6_Å": 2.91, "bonded": "Al to 4 Al and 1 Ti; C to 1 Al"}}, "at_the_top": {"bonds_to_the_slab_Å": {"Al1–Al(s)": [2.66, 2.93, 3.17], "Al1–Ti(s)": [2.89], "C6–Al(s)": [2.09]}, "own_bonds_Å": {"Al1–C2": 2.0, "Al1–C6": 2.55, "Al1–C10": 1.99}, "bader_charge_e": -0.83, "bader_charges_e": {"Al1": 1.48, "C2": -0.68, "C6": -0.77, "C10": -0.67}, "work_function_eV": {"the_layer_alone": 2.9, "with_it": 3.43}, "wavenumbers_cm-1": "71 96 109 123 131 148 165 212 226 242 257 323 394 563 571 578 608 615 646 687 703 1150 1153 1166 1385 1393 1395 1399 1405 1417 2893 2897 2913 2975 2977 2980 3021 3025 3038", "to_the_nearest_spectators_Å": ["H13–H(l) 2.03", "H7–H(l) 2.10", "H8–H(l) 2.19"], "structure_Å": "Al1 0.00 0.00 1.54; C2 1.01 -1.25 2.73; H3 0.86 -2.30 2.45; H4 2.10 -1.07 2.75; H5 0.65 -1.10 3.76; C6 -2.27 -0.91 2.25; H7 -3.10 -1.65 2.24; H8 -2.69 0.02 2.65; H9 -1.54 -1.31 2.97; C10 -0.43 1.59 2.66; H11 -1.46 1.93 2.50; H12 -0.33 1.36 3.74; H13 0.23 2.43 2.41; Ti(s) 0.13 0.50 -1.30; Al(s) -1.89 1.94 -0.11; Al(s) 2.28 -0.87 -0.08; Al(s) -2.10 -0.88 0.17; H(l) -1.11 3.94 2.69; H(l) -3.16 -3.62 2.98; H(l) -4.71 0.81 2.94"}}, "notes": ["Al(CH3)3* is bound differently on the clean face (Al to 4 Al and 1 Ti; C to 1 Al (×2)), so the two faces' values are of unlike states.", "In RPBE the reactant lies above the free molecule at this structure, so barriers and rates from that state mean little there."], "doubts": ["Some of these results are doubtful; see the notes after them."], "notes_on_the_results": {"doubts": ["In rev-vdW-DF2 1 of 6 starts of Al(CH3)3* didn't stay as they were. The lowest of those became Al(CH3)2* + CH3*, 0.50 eV above the given state, which may be short-lived.", "On PET-MAD 6 of 56 starts of Al(CH3)3* broke up, so it may split where it reaches the slab, as most of those starts put it in a ready hole in the layer. Its state is only the lowest that stayed whole.", "In rev-vdW-DF2 2 of 5 starts of Al(CH3)3* on the clean face didn't stay as they were. The lowest of those became Al(CH3)* + 2 CH3*, 0.21 eV below the given state, which may be short-lived."]}, "run_times": ["a search for a fragment's layers with the learned potential PET-MAD (216 atoms): 9,014 s on 16 vCPUs (AMD EPYC).", "anneals by molecular dynamics, and relaxations with a learned potential, and not DFT (139 atoms): 135 s on one shared H100.", "relaxations with a learned potential, and not DFT (139 atoms): 2 s on one shared H100.", "rev-vdW-DF2 relaxation of a slab in our DFT code, 5 runs (139 atoms): 194 to 315 s each on 16 vCPUs (AMD EPYC).", "rev-vdW-DF2 single point on a slab in our DFT code, with a search for lower electronic states, 3 runs (139 to 152 atoms): 36 to 886 s each on 16 vCPUs (AMD EPYC, Intel Xeon).", "a search for a fragment's poses with the learned potential PET-MAD (97 atoms): 925 s on 16 vCPUs (Intel Xeon).", "a search for a step's saddles with the learned potential PET-MAD, 2 runs (97 to 152 atoms): 1,111 to 3,403 s each on 16 vCPUs (AMD EPYC, Intel Xeon).", "a search for a fragment's poses among spectators with the learned potential PET-MAD (152 atoms): 1,746 s on 16 vCPUs (AMD EPYC).", "rev-vdW-DF2 search for a saddle and its ends in our DFT code, with the learned potential PET-MAD choosing the steps (152 atoms): 869 s on 16 vCPUs (AMD EPYC).", "r²SCAN+rVV10 single point on a slab in our DFT code, with a search for lower electronic states, 2 runs (139 to 152 atoms): 249 to 290 s each on 16 vCPUs (AMD EPYC).", "optB88-vdW single point on a slab in our DFT code, with a search for lower electronic states, 2 runs (139 to 152 atoms): 89 to 104 s each on 16 vCPUs (AMD EPYC, Intel Xeon).", "RPBE single point on a slab in our DFT code, with a search for lower electronic states, 2 runs (139 to 152 atoms): 54 to 66 s each on 16 vCPUs (AMD EPYC).", "rev-vdW-DF2 force constants of an adsorbate by finite differences in our DFT code, 3 runs (152 atoms): 428 to 569 s each on 16 vCPUs (AMD EPYC)."]}